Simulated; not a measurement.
{"formula": "Ta5RuPt4", "space_group": "P4/mmm", "property": "optical response and colour of a metal", "method": {"name": "r²SCAN", "program": "dft", "known_error": "In our tests on 21 metals, its reflectance near 633 nm missed the measured one by 4 percentage points in the median, but by 19 to 28 in copper, TiN and AuAl₂, and in an earlier test by 38 in VN."}, "notes": ["The spectrum is that of independent particles, without local fields or spin–orbit coupling. The free electrons' damping isn't calculated, but taken as 0.1 eV. The transitions between bands are smeared by 0.1 eV, and their lifetimes, which would smooth peaks and dips, are left out.", "A reflectance is a flat surface's at normal incidence, and the colour is that of its mirror reflection in daylight. They and ε are means over polarisations. The film is free-standing and has that mean ε, and the sunlight is AM1.5G. The sphere is far smaller than the wavelength, and a value for a range is a mean over photon energy.", "The lowest plasmon is taken as the first energy at which ε₁ rises through zero with an ε₂ under 2, or under 5 if that zero is sharp. The strongest peak of energy loss can lie far higher. Over 8 eV ε₁ often grazes zero, so the plasmon can be many eV wide, and another zero could have counted. Its energy hasn't been tested against measurement."], "structure": {"cell": {"a": 2.825, "c": 20.13}, "sites": [["Ta", "1a", 0, 0, 0], ["Ta", "2g", 0, 0, 0.2027], ["Ta", "2g", 0, 0, 0.4067], ["Ru", "1d", 0.5, 0.5, 0.5], ["Pt", "2h", 0.5, 0.5, 0.1014], ["Pt", "2h", 0.5, 0.5, 0.3031]], "relaxed_in": "r²SCAN", "starting_structure": "a calculated one from the Alexandria database"}, "values": {"unscreened_plasma_energy_of_free_electrons_eV": 5.69, "least_unscreened_plasma_energy_over_polarisations_eV": 3.81, "polarisation_of_plasmon_and_onset": "across c", "lowest_plasmon_eV": 14.3, "interband_onset_eV": null, "reflectance_percent": {"450 nm": 55, "550 nm": 59, "633 nm": 61, "650 nm": 61}, "permittivity_at_633_nm": {"ε1": -4.2, "ε2": 30}, "interband_ε2": {"0.5 eV": 86, "0.75 eV": 56, "1 eV": 35, "1.25 eV": 29, "1.5 eV": 28, "2 eV": 29, "3 eV": 14, "5 eV": 12}, "plasmonic_quality_−ε1/ε2_at_633_nm": 0.14, "colour_CIELAB": {"L*": 81, "a*": -1, "b*": 4, "C*": 4}, "sunlight_absorbed_by_an_opaque_piece_percent": 36, "daylight_through_a_10_nm_film_percent": 16, "width_of_hyperbolic_range_eV": 0.0, "absorption_of_a_small_sphere_in_water_um2_per_um3": {"400 to 700 nm": 13, "700 to 1350 nm": 4.6}, "mean_interband_ε2_from_800_to_2500_nm": 43}, "ground_state": {"method": "r²SCAN", "program": "dft", "energy_above_hull_meV_per_atom": 51, "magnetic_order": "none"}, "notes_on_the_results": {"notes": ["The free electrons' plasma energy is 5.69 eV (6.4 across c and 3.8 along c). The plasmon is given for light polarised across c, where the crystal conducts best. That polarisation's ε₁ first rises through zero at 1.43 eV, but with an ε₂ of 36 that is too damped to count as a plasmon. The lowest zero that is sharp, or has little loss, is the plasmon at 14.30 eV.", "For light polarised across c, the ε₂ of the transitions between bands is already over 1 at 0.3 eV, the lowest energy that is looked at, so no onset is given. A clear window, in which it stays under 1 just above the plasmon, is looked for only where the plasmon lies under 5 eV.", "At 633 nm, by axis, ε is −5.9 + 37i across c and −0.89 + 17i along c. Depending on the polarisation, it reflects 66% across c and 52% along c, a contrast of 14 points.", "The absorption of a small sphere of it in water has no strong, clear peak between 0.5 and 5 eV, but rises to 41 μm² per μm³ by 5 eV. The sphere's plasmon needs ε₁ near −3.5 and a small ε₂.", "From 2.16 eV to 5.88 eV, ε₁ is negative for one polarisation and positive for another, and that is the widest of several such stretches. But to count as hyperbolic it has to be larger in size than ε₂ in both, and no such range is 0.05 eV wide. Within that stretch it comes nearest at 5.56 eV, where ε is −3.5 + 10i across c and 4.5 + 13i along c."]}, "run_times": {"this_property": ["r²SCAN single point with independent-particle optics (10 atoms, 484 k-points, 242-point k-mesh for the optics, 179 bands, k·p interpolation between the k-points): 3.2 min on 4 vCPUs (AMD EPYC)."]}}